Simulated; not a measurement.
{"formula": "BiAl2S4", "space_group": "P4/nnc", "property": "point defect", "of": {"defect": "S vacancy"}, "method": {"name": "DD-RSH-CAM supercell at one k-point, with the atoms held where r²SCAN left them after a search in PBEsol, and corrected for its size", "program": "VASP 6.6.1, with our DFT code for the band gap and the permittivities, and pydefect 0.10.1 for the correction", "known_error": "Seven anion vacancies' levels were 0.2 eV from measured ones on average."}, "notes": ["Charges from +2 to −2 were calculated, in a supercell of 56 atoms whose images lie 10.8 Å apart. There, at one mean-value k-point, away from Γ, VASP relaxed 16 defect structures with PBEsol, and then, with r²SCAN, the best at each charge that the defect held. A relaxation stops, often at its first step in the second functional, once it is predicted to gain under 4 meV more in the first or 8 meV in the second, and that gain is counted. One that runs out of steps may have up to 50 meV left. The size correction (after Kumagai and Oba) uses a static permittivity of 7.6 to 15.8 by axis.", "Only the nearest neighbours are listed, so longer bonds may be left out.", "The remaining notes are on the crystal's structure and ground state.", "Without spin–orbit coupling, the gap in r²SCAN of a compound of Pb, Bi or Po can be far wider than the real one, as it is in PbTe and Bi₂Te₃.", "With spin–orbit coupling a gap in r²SCAN is usually too narrow, so it needn't be nearer the real one than the gap without."], "caution": "Some of these results are doubtful; see the notes after them.", "values": {"host_band_gap_eV": 3.82, "stable_charges": [2, 0, -1, -2], "transition_levels": [{"charges": "+2/0", "above_valence_band_eV": 2.03, "below_conduction_band_eV": 1.79}, {"charges": "0/-1", "above_valence_band_eV": 2.81, "below_conduction_band_eV": 1.02}, {"charges": "-1/-2", "above_valence_band_eV": 3.78, "below_conduction_band_eV": 0.05}]}, "structure": {"origin_choice": 2, "cell": {"a": 7.621, "c": 11.944}, "sites": [["Bi", "4e", 0.25, 0.25, 0.1188], ["Al", "4c", 0.25, 0.75, 0.75], ["Al", "4d", 0.25, 0.75, 0], ["S", "16k", 0.0895, 0.5944, 0.6251]], "relaxed_in": "r²SCAN", "starting_structure": "a calculated one from the Materials Project"}, "ground_state": {"method": "r²SCAN", "program": "our DFT code", "energy_above_hull_meV_per_atom": 0, "magnetic_order": "none"}, "notes_on_the_results": {"notes": ["VASP then ran DD-RSH-CAM on five of the defect's structures and on the perfect cell, with the atoms held. Those are the states that were stable in r²SCAN or might become so, and the hybrid hasn't tested any other charge. The valence-band top is the perfect cell's highest level, moved by r²SCAN's step from its k-point to the true top, and the gap of 3.8 eV is DD-RSH-CAM's by our DFT code. These values leave out spin–orbit coupling, which narrows the ground state's gap by 0.96 eV. DD-RSH-CAM's share of exact exchange falls from 100% at short range to 18% at long range, which is the inverse of the crystal's electronic permittivity, and is half way between at 0.4 Å.", "As the Fermi level rises through the gap, the defect's charge goes from +2 to 0, then −1, then −2. (+2/0) lies 2.03 eV above the valence-band top and 1.79 eV below the conduction-band bottom. It takes more than one electron at once (negative U), and there the charge +1 lies 0.39 eV higher. (0/−1) lies 2.81 eV above the valence-band top and 1.02 eV below the conduction-band bottom. (−1/−2) lies 3.78 eV above the valence-band top and 0.05 eV below the conduction-band bottom.", "Counting from the valence-band top, the study from r²SCAN's energies, in HSE06's gap of 3.4 eV, has (+2/0) at 1.67 eV; (0/−1) at 2.55 eV. That puts (+2/0) 1.71 eV and (0/−1) 0.82 eV below HSE06's conduction-band bottom.", "At a charge of 0, its 2 nearest Al (at first 2.27 Å away) move about 0.05 Å inwards. At a charge of −1, with one unpaired electron and 63% of the atoms' spin on one Bi, one Bi atom nearby moves 1.0 Å towards the site, and then has 2 S at 2.80 to 3.06 Å, 2 Al at 2.96 Å and 1 Bi at 3.35 Å. At a charge of −2, its 2 nearest Al (at first 2.27 Å away) move about 0.2 Å inwards. At a charge of +2, one Al atom nearby moves 1.4 Å away from the site, and then has 4 S at 2.20 to 2.46 Å, while one other Al atom moves 1.4 Å away from the site.", "That near the conduction-band bottom, and at so high a charge, (−1/−2) may not lie in the gap at all, given the error of the correction for the cell's size.", "In the study in r²SCAN, the last electron at a charge of −2 is bound hardly more deeply, if at all, than one that traps itself in the perfect crystal, which gains 0.44 eV with its self-interaction avoided. So it may belong or pass to the host, and that charge may not be stable."]}, "run_times": {"this_property": ["Our DFT code, r²SCAN DFPT permittivity and Born charges with their ground state (28 atoms, 18 k-points, further k-points of its own for the field's response): 33 s on 16 vCPUs (AMD EPYC).", "Our DFT code, RPA@r²SCAN dielectric matrix at one q-point with its ground state (28 atoms, 1 k-point, 2,894 empty bands, 100 eV screening cutoff): 2.0 min on 16 vCPUs (AMD EPYC).", "Our DFT code, DD-RSH-CAM single point (28 atoms, 18 k-points): 1.7 min on 32 vCPUs (AMD EPYC).", "Our DFT code, DD-RSH-CAM's screened stand-in single point with band energies (28 atoms, 18 k-points, bands at 4 k-points): 2.8 min on 32 vCPUs (AMD EPYC).", "Our DFT code, r²SCAN single point (28 atoms, 18 k-points): 14 s on 4 vCPUs (AMD EPYC).", "Our DFT code, HSE06 single point with band energies (28 atoms, 18 k-points, bands at 4 k-points): 2.2 min on 32 vCPUs (AMD EPYC).", "Our DFT code, r²SCAN single point with band energies (28 atoms, 32 k-points, bands at 4 k-points): 23 s on 4 vCPUs (AMD EPYC).", "Our DFT code, r²SCAN DFPT Γ-point phonons, permittivity and Born charges with their ground state (28 atoms, 18 k-points, further k-points of its own for the field's response): 62 s on 16 vCPUs (AMD EPYC).", "pydefect, finite-size charge corrections, 20 runs: 2 to 3 s each on 4 vCPUs, summing to 49 s.", "Its runs, timed or not, include those on the perfect crystal, and the semilocal search for the defect's structures."]}}